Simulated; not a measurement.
{"formula": "VRh2Zn", "space_group": "P4/mmm", "property": "plasma frequency and Fermi velocity", "method": {"name": "r²SCAN", "program": "The DFT code and BoltzTraP2 26.3.1", "known_error": "In our tests on 28 metals, its plasma frequencies missed the measured ones by 13% in the median and were mostly too high, most of all in the magnets Fe and FeSn, at 1.7 and 2.6 times the measured."}, "notes": ["BoltzTraP2 interpolated the bands from 336 irreducible k-points. The sums over the Fermi surface are at 300 K, without spin–orbit coupling. The plasma frequency is Drude's, unscreened. All electrons are taken to have one mean free path λ, which isn't calculated. Correlations that make electrons heavier are left out.", "These are the figures of the magnetic order that is given, and can change much with that order.", "The remaining notes are on the crystal's structure and ground state.", "r²SCAN can give a metal moments that are too large, or that the real one lacks, and can choose the wrong order."], "caution": "The crystal's structure or ground state is in some doubt; see the notes after the results.", "structure": {"cell": {"a": 4.121, "c": 3.175}, "sites": [["V", "1a", 0, 0, 0], ["Rh", "2e", 0, 0.5, 0.5], ["Zn", "1c", 0.5, 0.5, 0]], "relaxed_in": "r²SCAN", "starting_structure": "a calculated one from the Open Quantum Materials Database"}, "values": {"plasma_frequency_eV": 3.7, "rms_fermi_velocity_1e5_m_per_s": 3.63, "resistivity_times_mean_free_path_1e-16_ohm_m2": 14.6, "lowest_plasma_frequency_eV": 3.64, "highest_plasma_frequency_eV": 3.83, "resistivity_times_mean_free_path_along_best_axis_1e-16_ohm_m2": 14.1, "resistivity_times_mean_free_path_along_worst_axis_1e-16_ohm_m2": 14.8, "spin_polarisation_of_current_percent": 68}, "ground_state": {"method": "r²SCAN", "program": "dft", "energy_above_hull_meV_per_atom": 60, "magnetic_order": "ferromagnetic", "kind_of_order_is_decided_in_this_method": false}, "notes_on_the_results": {"notes": ["The plasma frequency is 3.64 eV in the ab plane and 3.83 along c, with a root mean square of 3.70.", "The resistivity times λ is 14.8 × 10⁻¹⁶ Ω m² in the ab plane and 14.1 along c, with a harmonic mean of 14.6.", "The mean plasma frequency is 3.39 eV for the majority spin and 1.49 eV for the minority spin, which add in squares. In these sums the two spins have 0.50 and 0.04 states per eV and atom, with root-mean-square velocities of 3.45 and 5.31 × 10⁵ m/s. With one relaxation time, the current's spin polarisation is 68%, in favour of the majority spin.", "The remaining notes are on the crystal's structure and ground state.", "Another structure of this formula, one from Alexandria in space group P4/mmm too but with its atoms arranged differently, lies 40 meV per atom below the crystal.", "The magnetic order is undecided, since the lowest states are too close to rank with confidence."]}, "run_times": {"this_property": ["r²SCAN single point with band energies, 3 runs (4 atoms, 3,888 k-points, spin-polarised): from 14 s (bands at 336 k-points) to 21 s (bands at 140 k-points) on 16 vCPUs (Intel Xeon), summing to 53 s.", "BoltzTraP2, band interpolation and Boltzmann transport, 2 runs (4 atoms, 12 bands): 9 s (140 irreducible k-points) and 11 s (336 irreducible k-points) on 4 vCPUs (AMD EPYC).", "Together these used 15 vCPU-minutes."]}}